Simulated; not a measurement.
{"material": "amorphous SiO₂/largely crystalline HfO₂ with an oxide layer of 50% Ba and 50% Mg", "family": "dipole layers between amorphous silica and largely crystalline hafnia", "design": {"dopant": "Ba", "codopant": "Mg", "share": 50}, "added_cations_1e14_per_cm2": {"Ba": 3.63, "Mg": 3.63}, "method": "Learned potentials made this structure. NEP89 quenched the two films, and PET-MAD relaxed them, and then, with every mass set to 25 u, melted the middle of the stack at 5000 K, held it at 3200 K for 4.5 ps, cooled it to 1400 K in 9 ps and then to 100 K, and relaxed it. r²SCAN at 500 eV (PAW, Γ point, dipole correction) then relaxed it for up to 12 steps, towards 0.12 eV/Å. Atoms tagged 0 stayed where the potentials put them, and those tagged 2 moved as one body. The undoped stacks' and crystalline oxides' values were calculated beforehand in the DFT code, with the same PAW files. A threshold shift is the vacuum step of a blank, which is the same stack with a layer of HfO₂, less this stack's.", "check_against_measurements": "This method missed its check: for six elements, differences between mean shifts were 0.32 V off, where 0.25 was allowed and predicting no change gives 0.44. That supports a large change's direction, and not its size. The other quantities are unchecked. No measured shift was compared for Ba.", "limits": "There is no silicon channel, gate metal or fixed charge, and the layer was put at the interface by hand. The potentials have no explicit long-range electrostatics. PET-MAD's energies favour large dipoles more than r²SCAN's do, so it probably exaggerates differences between layers. The slab's free faces can set its gap. The melt's height is fixed by an assumed volume for each oxide, which the added thickness mostly repeats.", "note": "This is one small glass. Its step scatters from glass to glass by 0.6 to 1.2 V, depending on the layer, so only the mean of many is a prediction. A state's shares are as the DFT code divides it among the atoms, and another division would give other shares.", "zero_of_the_shifts": "The blank only adds HfO₂ to HfO₂, which should shift nothing, yet its vacuum step lies 0.26 ± 0.05 V from that of the stack with no layer, for an unknown cause. So the zero of these shifts is unsure by about that much, and those from the blank were mostly more negative than the measured ones.", "threshold_shift_of_all_cells_V": {"mean": -0.983, "standard_error": 0.074, "cells": 128, "mean_from_the_stack_with_no_layer": -0.718}, "r2SCAN": {"vacuum_step_hafnia_less_silica_eV": -1.571, "slab_gap_eV": 3.573, "highest_filled_state_shares": {"O": 0.94, "Si": 0.04, "Hf": 0.0, "Mg": 0.01, "Ba": 0.0}, "lowest_empty_state_shares": {"O": 0.4, "Si": 0.0, "Hf": 0.6, "Mg": 0.0, "Ba": 0.0}, "threshold_shift_V": 0.687, "largest_force_left_eV_per_angstrom": 0.094, "dopants": {"Ba": {"effective_coordination_number": 6.11, "oxygen_bond_angstrom": 2.814, "share_of_its_oxygens_on_Si": 0.46, "share_of_its_oxygens_on_Hf": 0.65}, "Mg": {"effective_coordination_number": 4.0, "oxygen_bond_angstrom": 1.982, "share_of_its_oxygens_on_Si": 0.67, "share_of_its_oxygens_on_Hf": 0.53}}, "Si_O_Si_bridges": 42, "oxygens_on_one_Si": 12, "O_O_bonds": 0}, "structure_from_the_learned_potentials": {"cell_angstrom": [10.5, 10.5, 29.0], "elements": "O Si O O O O Si O O O Si O O Si O O Si Si Si O O Si O O O Si Si O Si O O O Si O O Si Si O O Si O Si O Si O O O O Si Si O O Si O O Si O O Si O O O O O O O Si O O O Si O O O Hf O O O O O Hf O O Hf O O Hf O O O Hf O O O Hf O O O Hf O Hf O O O O O O O O O O O Hf O O Hf Hf Hf O O Hf O O Hf Hf Hf Hf Hf Hf Hf O O O Hf Hf Hf O O O O O O Hf O Mg Mg Ba O O O Ba Ba O Ba O O O O Mg Mg", "tags": "0100100010110011011101001011001101001001100010000001001000010111011011111122122211121122122121122121112221121222221121222221212221111111211112121111111111111111", "positions_angstrom": [[7.891, 5.193, 6.421], [9.307, 1.81, 10.533], [6.822, 0.282, 8.151], [1.609, 0.13, 8.101], [2.103, 1.154, 10.236], [0.536, 1.276, 5.98], [8.693, 3.921, 7.085], [8.406, 7.182, 8.122], [2.825, 9.269, 13.568], [0.491, 7.145, 8.015], [8.882, 4.665, 10.195], [7.778, 1.782, 9.994], [2.058, 3.404, 5.471], [9.74, 7.282, 9.061], [9.678, 6.09, 10.21], [6.95, 8.953, 10.125], [4.563, 2.6, 8.36], [3.309, 8.557, 14.965], [3.382, 5.254, 11.825], [7.372, 4.826, 10.767], [5.439, 8.671, 7.854], [9.886, 9.363, 11.304], [3.94, 5.146, 5.332], [1.858, 6.798, 5.742], [3.046, 5.309, 10.211], [4.308, 0.776, 6.031], [6.08, 5.819, 10.956], [0.719, 9.035, 12.068], [6.03, 9.64, 9.005], [7.02, 7.79, 5.948], [6.279, 9.524, 12.69], [3.972, 1.07, 12.078], [7.302, 1.797, 8.417], [9.833, 8.732, 9.797], [4.41, 7.724, 5.586], [0.564, 7.515, 6.418], [7.073, 8.572, 11.704], [9.622, 7.086, 5.79], [4.414, 2.258, 5.282], [2.941, 3.665, 14.276], [9.575, 0.52, 11.463], [1.221, 1.483, 8.904], [6.127, 2.892, 8.457], [3.434, 6.524, 6.068], [5.057, 4.92, 11.86], [3.928, 3.719, 7.405], [5.436, 10.142, 5.674], [4.317, 1.161, 7.623], [8.194, 6.815, 6.542], [3.628, 3.622, 5.816], [8.135, 2.38, 7.133], [3.096, 9.915, 15.94], [0.884, 2.815, 6.4], [3.536, 6.479, 7.678], [10.163, 1.588, 9.207], [1.424, 10.497, 6.479], [8.848, 4.271, 8.646], [2.868, 0.084, 5.743], [5.616, 8.594, 6.237], [9.495, 3.368, 11.054], [0.703, 9.109, 6.161], [6.622, 7.028, 11.89], [2.804, 3.968, 12.677], [4.795, 10.412, 9.863], [10.112, 3.799, 6.312], [4.153, 2.486, 9.904], [3.698, 6.589, 9.323], [1.507, 2.741, 7.916], [5.349, 6.314, 9.616], [8.648, 8.676, 12.129], [3.736, 1.013, 10.515], [3.183, 7.927, 9.992], [6.911, 3.067, 15.881], [4.38, 6.149, 17.678], [10.09, 0.604, 22.188], [8.343, 9.987, 21.901], [10.215, 0.706, 20.149], [6.591, 9.665, 23.713], [8.341, 7.264, 21.709], [8.338, 2.014, 21.702], [1.017, 2.812, 16.266], [6.768, 9.272, 16.514], [9.53, 8.531, 19.445], [4.84, 8.518, 23.29], [9.966, 5.655, 19.956], [4.398, 9.102, 18.589], [1.339, 8.52, 23.294], [1.339, 4.741, 21.904], [1.265, 10.21, 18.253], [4.839, 9.988, 21.899], [8.339, 3.265, 23.288], [2.966, 0.676, 19.998], [8.34, 4.739, 21.902], [2.211, 7.523, 15.495], [9.363, 4.508, 17.947], [3.091, 1.973, 23.658], [3.094, 7.224, 23.666], [6.779, 0.754, 19.985], [6.59, 5.853, 22.193], [5.069, 0.887, 14.609], [8.19, 7.07, 19.51], [0.927, 5.008, 17.662], [4.838, 4.74, 21.902], [6.586, 7.225, 23.661], [6.589, 1.973, 23.656], [3.348, 5.985, 20.162], [8.042, 0.846, 17.716], [4.836, 7.265, 21.706], [4.88, 8.161, 14.91], [4.838, 2.014, 21.702], [10.086, 1.972, 23.661], [1.339, 9.989, 21.901], [3.089, 0.604, 22.187], [1.336, 7.267, 21.712], [8.266, 6.153, 17.722], [8.515, 1.72, 19.494], [8.341, 8.517, 23.292], [1.472, 5.523, 19.521], [3.088, 9.666, 23.714], [1.336, 2.016, 21.704], [4.838, 3.265, 23.288], [10.091, 9.664, 23.717], [10.087, 7.222, 23.67], [0.853, 8.988, 19.695], [10.089, 5.855, 22.196], [1.418, 1.892, 19.491], [1.338, 3.267, 23.29], [6.592, 0.602, 22.186], [3.088, 5.855, 22.195], [3.22, 0.063, 17.804], [5.019, 1.109, 17.604], [6.679, 8.329, 19.212], [7.916, 3.516, 18.968], [8.441, 1.814, 15.995], [6.334, 10.099, 18.246], [4.827, 7.17, 19.331], [6.589, 4.413, 23.716], [1.669, 7.446, 18.831], [9.556, 3.674, 16.136], [10.434, 1.27, 15.674], [10.301, 2.606, 18.401], [10.089, 4.412, 23.718], [6.22, 9.838, 14.681], [3.088, 4.413, 23.718], [2.382, 6.018, 16.617], [3.285, 0.64, 13.827], [6.093, 5.852, 15.786], [3.055, 6.576, 12.602], [4.486, 3.736, 14.761], [2.255, 3.657, 19.668], [0.241, 9.419, 14.669], [6.041, 2.473, 12.606], [6.428, 5.955, 20.043], [4.979, 3.387, 19.485], [7.879, 0.555, 14.584], [2.019, 4.477, 15.357], [2.295, 2.174, 14.591], [2.369, 2.008, 17.542], [5.16, 2.272, 15.945], [2.527, 8.242, 11.82]]}, "structure_after_r2SCAN": {"cell_angstrom": [10.5, 10.5, 29.0], "elements": "O Si O O O O Si O O O Si O O Si O O Si Si Si O O Si O O O Si Si O Si O O O Si O O Si Si O O Si O Si O Si O O O O Si Si O O Si O O Si O O Si O O O O O O O Si O O O Si O O O Hf O O O O O Hf O O Hf O O Hf O O O Hf O O O Hf O O O Hf O Hf O O O O O O O O O O O Hf O O Hf Hf Hf O O Hf O O Hf Hf Hf Hf Hf Hf Hf O O O Hf Hf Hf O O O O O O Hf O Mg Mg Ba O O O Ba Ba O Ba O O O O Mg Mg", "tags": "0100100010110011011101001011001101001001100010000001001000010111011011111122122211121122122121122121112221121222221121222221212221111111211112121111111111111111", "positions_angstrom": [[7.891, 5.193, 6.421], [9.315, 1.805, 10.53], [6.822, 0.282, 8.151], [1.609, 0.13, 8.101], [2.107, 1.154, 10.233], [0.536, 1.276, 5.98], [8.693, 3.921, 7.085], [8.406, 7.182, 8.122], [2.873, 9.285, 13.414], [0.491, 7.145, 8.015], [8.898, 4.663, 10.192], [7.786, 1.791, 9.991], [2.058, 3.404, 5.471], [9.74, 7.282, 9.061], [9.695, 6.088, 10.208], [6.969, 8.918, 10.079], [4.563, 2.6, 8.36], [3.314, 8.583, 14.811], [3.393, 5.255, 11.775], [7.389, 4.822, 10.765], [5.439, 8.671, 7.854], [9.868, 9.347, 11.308], [3.94, 5.146, 5.332], [1.858, 6.798, 5.742], [3.054, 5.317, 10.168], [4.308, 0.776, 6.031], [6.087, 5.803, 10.932], [0.694, 9.003, 12.074], [6.03, 9.64, 9.005], [7.02, 7.79, 5.948], [6.246, 9.537, 12.587], [3.982, 1.128, 12.069], [7.302, 1.797, 8.417], [9.822, 8.732, 9.793], [4.41, 7.724, 5.586], [0.564, 7.515, 6.418], [7.064, 8.557, 11.655], [9.622, 7.086, 5.79], [4.414, 2.258, 5.282], [2.948, 3.693, 14.178], [9.566, 0.504, 11.449], [1.221, 1.483, 8.904], [6.127, 2.892, 8.457], [3.434, 6.524, 6.068], [5.061, 4.903, 11.824], [3.928, 3.719, 7.405], [5.436, 10.142, 5.674], [4.317, 1.161, 7.623], [8.194, 6.815, 6.542], [3.628, 3.622, 5.816], [8.135, 2.38, 7.133], [3.076, 9.974, 15.746], [0.884, 2.815, 6.4], [3.536, 6.479, 7.678], [10.163, 1.584, 9.2], [1.424, 10.497, 6.479], [8.848, 4.271, 8.646], [2.868, 0.084, 5.743], [5.616, 8.594, 6.237], [9.514, 3.365, 11.047], [0.703, 9.109, 6.161], [6.607, 7.018, 11.874], [2.77, 3.976, 12.587], [4.814, 10.427, 9.872], [10.112, 3.799, 6.312], [4.144, 2.501, 9.896], [3.72, 6.594, 9.304], [1.507, 2.741, 7.916], [5.367, 6.299, 9.59], [8.625, 8.653, 12.118], [3.741, 1.029, 10.513], [3.217, 7.939, 9.959], [6.938, 3.058, 15.656], [4.334, 6.115, 17.508], [10.007, 0.544, 21.992], [8.26, 9.928, 21.705], [10.144, 0.627, 19.945], [6.508, 9.606, 23.516], [8.258, 7.205, 21.513], [8.255, 1.955, 21.505], [1.013, 2.9, 16.143], [6.788, 9.224, 16.391], [9.493, 8.465, 19.222], [4.756, 8.459, 23.094], [9.871, 5.593, 19.759], [4.336, 9.059, 18.379], [1.256, 8.461, 23.097], [1.256, 4.682, 21.707], [1.203, 10.103, 17.976], [4.756, 9.929, 21.702], [8.256, 3.206, 23.091], [2.832, 0.558, 19.81], [8.257, 4.68, 21.705], [2.212, 7.574, 15.378], [9.261, 4.494, 17.796], [3.008, 1.914, 23.461], [3.011, 7.165, 23.47], [6.715, 0.707, 19.811], [6.507, 5.794, 21.996], [5.112, 0.875, 14.524], [8.108, 7.058, 19.325], [0.887, 4.91, 17.496], [4.754, 4.681, 21.706], [6.503, 7.166, 23.464], [6.506, 1.914, 23.459], [3.26, 5.961, 19.968], [7.99, 0.824, 17.551], [4.753, 7.206, 21.51], [4.88, 8.178, 14.812], [4.754, 1.955, 21.505], [10.003, 1.912, 23.464], [1.256, 9.93, 21.704], [3.006, 0.544, 21.99], [1.253, 7.208, 21.515], [8.18, 6.144, 17.534], [8.444, 1.701, 19.319], [8.258, 8.458, 23.096], [1.391, 5.451, 19.347], [3.005, 9.607, 23.517], [1.253, 1.957, 21.507], [4.755, 3.206, 23.091], [10.008, 9.605, 23.52], [10.004, 7.163, 23.473], [0.814, 8.938, 19.457], [10.006, 5.796, 21.999], [1.332, 1.86, 19.322], [1.255, 3.208, 23.093], [6.508, 0.543, 21.989], [3.005, 5.796, 21.998], [3.175, 0.053, 17.638], [4.973, 1.103, 17.466], [6.604, 8.317, 19.092], [7.797, 3.477, 18.759], [8.46, 1.803, 15.845], [6.284, 10.069, 18.088], [4.763, 7.134, 19.161], [6.506, 4.354, 23.519], [1.586, 7.358, 18.593], [9.539, 3.694, 15.992], [10.448, 1.323, 15.579], [10.2, 2.618, 18.316], [10.006, 4.353, 23.521], [6.246, 9.83, 14.566], [3.004, 4.354, 23.521], [2.366, 6.091, 16.536], [3.282, 0.655, 13.792], [6.045, 5.862, 15.584], [3.085, 6.579, 12.558], [4.499, 3.738, 14.637], [2.213, 3.604, 19.528], [0.253, 9.42, 14.702], [6.099, 2.448, 12.533], [6.35, 5.91, 19.849], [4.908, 3.376, 19.283], [7.925, 0.506, 14.468], [2.062, 4.542, 15.253], [2.296, 2.218, 14.518], [2.294, 1.992, 17.431], [5.192, 2.275, 15.819], [2.505, 8.23, 11.754]]}, "run_times": ["melt and quench of 2 cells with the learned potential PET-MAD, 64 runs (160 atoms): 2,010 to 4,848 s each on 4 vCPUs (AMD EPYC, Intel Xeon).", "r²SCAN relaxation, 128 runs (160 atoms): 110 to 1,041 s each on 16 vCPUs (AMD EPYC, Intel Xeon).", "HSE06 single point, 4 runs (160 atoms): 398 to 559 s each on 16 vCPUs (AMD EPYC)."]}